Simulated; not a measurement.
{"material": "amorphous Sb₃₁As₂₆Se₃₂Te₁₁", "nominal_atomic_percent": {"As": 26.0, "Sb": 31.0, "Se": 32.0, "Te": 11.0}, "how_its_cells_were_made": "A learned potential (a NEP) cooled 6 melts of about 100 atoms (starting temperature 1200 K) at 0.7 K/ps, under 0.3 GPa, and another, PET-MAD, annealed them. VASP, in r²SCAN+rVV10 without spin, then relaxed each glass's atoms and volume at 0 K. The melts were cooled under a load, which was chosen to bring six trial glasses near their measured densities. So fast a quench leaves more disorder than a real glass has, and the composition may really crystallise or unmix.", "cell": "Number 2 of 6. One cell's values scatter about the glass's.", "atoms_in_the_cell": {"As": 26, "Sb": 32, "Se": 32, "Te": 11}, "structure": {"method": "A learned potential's quench, last relaxed in r²SCAN+rVV10 by our DFT code.", "cubic_cell_side_angstrom": 14.537, "positions_angstrom": {"As": [[9.69, 12.35, 0.5], [14.0, 2.4, 12.84], [11.0, 10.82, 13.61], [9.88, 0.15, 8.94], [4.69, 6.82, 1.62], [6.18, 0.49, 9.19], [11.3, 12.41, 11.73], [1.38, 10.73, 12.79], [6.87, 0.78, 11.5], [11.5, 1.98, 5.04], [11.32, 3.55, 6.91], [0.6, 11.1, 3.03], [13.74, 5.87, 5.18], [12.98, 11.83, 0.2], [1.94, 10.48, 10.4], [11.61, 13.86, 0.75], [9.44, 11.16, 2.65], [13.29, 2.67, 3.48], [9.24, 3.45, 10.06], [9.37, 2.35, 7.87], [13.58, 12.96, 12.56], [9.28, 1.2, 11.14], [4.49, 12.95, 3.45], [6.16, 11.67, 4.78], [6.24, 6.39, 14.32], [11.7, 0.03, 12.9]], "Sb": [[12.76, 5.1, 1.29], [2.76, 8.68, 14.02], [5.55, 8.95, 3.0], [2.59, 5.17, 7.48], [4.55, 11.72, 11.11], [3.1, 14.43, 5.24], [9.89, 7.11, 9.53], [10.68, 13.1, 4.03], [7.16, 13.55, 0.39], [13.24, 6.33, 7.74], [9.59, 5.58, 5.87], [5.66, 7.57, 7.08], [0.98, 12.03, 6.64], [0.88, 7.94, 10.21], [1.28, 4.13, 14.13], [9.85, 4.51, 13.38], [4.55, 11.54, 6.91], [0.84, 3.78, 4.84], [14.14, 0.13, 3.25], [13.59, 14.12, 6.09], [13.43, 2.46, 9.04], [6.01, 2.74, 14.53], [2.88, 0.99, 12.71], [7.58, 13.25, 6.56], [3.41, 2.42, 8.07], [9.68, 7.63, 1.82], [6.26, 5.37, 3.32], [7.57, 8.7, 13.9], [12.07, 9.84, 8.72], [9.38, 2.48, 3.33], [1.29, 7.41, 4.44], [6.27, 8.77, 11.31]], "Se": [[8.49, 14.53, 3.74], [4.52, 6.12, 5.23], [3.35, 3.62, 12.66], [3.23, 12.26, 13.32], [3.59, 9.2, 7.28], [13.85, 10.67, 5.08], [4.02, 7.63, 11.99], [0.5, 1.51, 7.02], [12.94, 8.54, 10.85], [11.17, 8.03, 6.95], [7.93, 3.62, 5.16], [6.71, 11.49, 8.4], [6.08, 10.29, 0.84], [4.53, 6.11, 8.97], [8.04, 5.11, 0.96], [2.98, 11.0, 3.78], [0.73, 4.9, 9.29], [0.58, 1.52, 10.9], [11.39, 3.06, 0.47], [0.8, 1.1, 14.43], [12.23, 0.04, 9.39], [11.18, 5.96, 3.17], [2.06, 0.94, 3.1], [1.74, 5.36, 2.9], [4.63, 0.48, 0.11], [9.59, 9.67, 9.84], [8.3, 1.29, 0.11], [8.14, 5.82, 8.0], [0.19, 8.49, 7.7], [4.7, 1.84, 5.87], [0.47, 8.84, 2.28], [11.3, 9.66, 2.5]], "Te": [[11.42, 6.79, 13.84], [5.06, 2.86, 2.61], [7.25, 12.75, 12.14], [7.74, 6.32, 11.4], [11.66, 4.12, 10.94], [0.13, 12.12, 9.37], [0.65, 6.9, 13.36], [8.02, 8.08, 4.24], [3.73, 14.07, 9.65], [9.95, 11.75, 6.37], [5.79, 3.13, 9.39]]}}, "density": {"method": "The volume that VASP's r²SCAN+rVV10 gave after the learned potential's quench.", "known_error": "It was about 4% under the measured density in 32 chalcogenide glasses and films.", "g_per_cm3": 5.28}, "thermal_conductivity": {"method": "Calculated by the harmonic theory of Allen and Feldman, in r²SCAN+rVV10 without spin, by our plane-wave PAW DFT code. That relaxed the cell's atoms again at its volume, to 0.003 eV/Å, and found its force constants by perturbation theory, at 300 eV and Γ. They were interpolated to 4×4×4 wavevectors, with the long-ranged forces of the Born charges. A mode's diffusivity sums its couplings to the others by the heat flux, and we gave that sum's delta function a Gaussian's standard deviation of 0.33 meV, which is four spacings of the lower half of the modes. The modes have Bose–Einstein statistics, and the structure is frozen at every temperature. Anharmonicity, the long free paths of sound waves, any electrons' heat and a film's interfaces are left out.", "known_error": "It usually reads low, and it failed its check on changes. For about 35 chalcogenide glasses and films at room temperature, it gave a median of about 0.75 of the measured value, and 0.6 to 1.15 for eight in ten. Most bulk selenides read about 0.7, as did Ge₂Sb₂Te₅, the best-measured film, while one laboratory's films and two Te-rich glasses mostly read high. It followed the changes among bulk Ge–Ga–Se glasses, but among like tellurides it did worse than assuming none. Other temperatures are unchecked, and many such glasses soften or crystallise below 600 K.", "at_300_k_w_per_m_k": 0.156, "along_x_y_and_z_at_300_k_w_per_m_k": [0.162, 0.156, 0.149], "by_temperature_w_per_m_k": {"100 K": 0.143, "150 K": 0.15, "200 K": 0.153, "250 K": 0.155, "300 K": 0.156, "400 K": 0.157, "500 K": 0.157, "600 K": 0.157}}, "dielectric_response": {"method": "Perturbation theory in r²SCAN+rVV10 by our DFT code, on one shifted k-point, with the ions' part from the harmonic modes at Γ. One soft mode can dominate that part in a cell.", "known_error": "These weren't checked against measurements, and defect levels in a quenched cell's gap can inflate them. In 99 chalcogenide cells the electronic constant was a median 6% above that of a method in VASP, and the static one 9%. In this cell, the program warned that the k-points may be too few for this response.", "electronic_dielectric_constant": 14.8, "static_dielectric_constant": 29.9, "mean_born_charges_e": {"As": -0.03, "Sb": 2.83, "Se": -2.23, "Te": -1.69}}, "run_times": ["r²SCAN+rVV10 relaxation, perturbation theory with a field and Allen–Feldman sums in our DFT code (101 atoms): 1,228 s on 16 vCPUs (AMD EPYC)."]}